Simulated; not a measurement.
{"material": "amorphous In₀.₉Er₀.₁O₁.₅ on monolayer WS₂", "family": "amorphous insulators on monolayer channels", "design": {"channel": "WS2", "host": "In", "guest": "Er", "share": 0.1, "nitrogen": 0}, "what": "one periodic stack of amorphous In₀.₉Er₀.₁O₁.₅ and monolayer WS₂, with two interfaces", "formula": "Er5In45W12H8O79S24", "method": "A stack is periodic, with one perfect trigonal prismatic sheet of 12 formula units between the two faces of a film of the insulator. The film was melted and quenched alone by the learned potential PET-MAD, with every mass set to 25 u, and four hydrogens on each face, which extra anions balance (two H₂O in an oxide). Restraints kept it within 21 Å, the anions apart, and each hydrogen on an anion near its face. That potential, with D3's dispersion, laid the sheet on the film and set the stack's height. Then r²SCAN+rVV10 relaxed its atoms for up to about eight steps at Γ, and r²SCAN at one other k-point lined up the sheet and the film's middle by the potentials at their atoms. The insulator's edges are medians over 6 cells of the glass alone, which PET-MAD quenched and r²SCAN relaxed. They are from PBE0 with 1/ε∞ of exact exchange, in one snapshot of PET-MAD's zero-point and 300 K vibrations. The sheet is cut from the 2H crystal, as r²SCAN+rVV10 relaxes that. Its edges are the free sheet's in HSE06, each moved as spin–orbit coupling moves r²SCAN's. The code is our DFT code, but for the crystal, the spin–orbit shifts and the glass's ε∞, which are VASP's.", "check_against_measurements": {"summary": "This method failed its check, against 20 barriers for holes by photoemission on MoS₂ and WS₂ of one or more layers. A change of insulator was 1.31 eV off (root mean square), where 0.5 was allowed and predicting no change gives 1.28. The values were 1.0 eV off, and the worst, one each of TiO₂ and ZnO, 2.5 eV. Three changes of channel on silica were 0.95 eV off, against 0.57. Six conduction edges by internal photoemission were from 0.4 eV too low to 1.4 eV too high. These figures are from before hydrogen was tethered to the anions in the melt. The channel's gap, which the barrier for electrons subtracts, is unchecked, as are the density, the permittivity and the bonds.", "properties": {}}, "known_limit": "Where our DFT code holds a lanthanide's 4f shell in the core, it uses pslibrary's PAW files with an added f projector. That projector was set by agreement with VASP, so a repeat in VASP isn't wholly independent.", "caveats": ["The barriers rest on the dipoles of the film's faces, which the potential and the assumed amount of hydrogen set, and the standard errors leave that out. The potential feels no long-range field, and nothing keeps a film unpolarised. So a stack's barriers are for the film's middle, between faces whose own can differ by 2 eV. An insulator that is grown on a sheet may meet it quite differently, and its screening of the sheet's gap isn't included.", "A stack has a gap if r²SCAN gives it over 0.3 eV at its one k-point. The others are averaged in, and the mean is unsound if they are the majority.", "The learned potential treated Er as Y. DFT has Er with its 4f shell in the core, so the edges leave out any 4f levels.", "By our own rule, a cell is partly crystallised if its cations' strongest Bragg peak is over half a perfect crystal's. Glassy ones have 0.15 to 0.4 of it, and some lie between.", "The hybrid's gaps of these glasses can miss those of real films by about 2 eV either way. Silica's is 9.9 eV against a measured 8.9 (Afanas'ev and Stesmans, 2000).", "The quick quench leaves defects in some films, such as molecules of water, or silicon with under four anions."], "this_stack": {"electron_barrier_ev": -1.137, "hole_barrier_ev": 1.756, "r2scan_gap_at_one_k_point_ev": 1.343}, "mean_of_all_stacks": {"electron_barrier_ev": -0.679, "hole_barrier_ev": 1.299, "percent_with_a_gap": 100.0}, "partly_crystallised": false, "strongest_bragg_peak_of_the_cations": 0.363, "closest_pair_across_without_hydrogen": {"atoms": "S–O", "angstrom": 2.66}, "hydrogens_on_no_anion": 0, "oxygens_with_two_or_more_hydrogens": 0, "quench_ps": 15.3, "structure_from_learned_potential": {"lattice_angstrom": [[10.97, 0.0, 0.0], [-5.485, 9.5, 0.0], [0.0, 0.0, 24.997]], "sites_fractional": [["W", 0.1658, 0.678, 0.0618], ["S", 0.8319, 0.3463, 0.9995], ["S", 0.834, 0.3469, 0.1242], ["W", 0.3317, 0.0112, 0.0627], ["S", 0.9984, 0.6788, 0.0001], ["S", 0.0002, 0.6786, 0.1246], ["W", 0.1657, 0.1785, 0.0619], ["S", 0.8321, 0.8452, 0.0019], ["S", 0.8327, 0.8468, 0.126], ["W", 0.3332, 0.5116, 0.0606], ["S", 0.9981, 0.1772, 0.9992], ["S", 0.0002, 0.1809, 0.1246], ["W", 0.4981, 0.8455, 0.0623], ["S", 0.1659, 0.5124, 0.9983], ["S", 0.1678, 0.5112, 0.1227], ["W", 0.4984, 0.3451, 0.0626], ["S", 0.1648, 0.0102, 0.9999], ["S", 0.1654, 0.0126, 0.1255], ["W", 0.6659, 0.6795, 0.0637], ["S", 0.333, 0.3442, 0.9988], ["S", 0.3314, 0.3464, 0.1243], ["W", 0.8336, 0.0128, 0.0628], ["S", 0.5023, 0.681, 0.9997], ["S", 0.4962, 0.6781, 0.1244], ["W", 0.6656, 0.1807, 0.0624], ["S", 0.3318, 0.8449, 0.9998], ["S", 0.3304, 0.8436, 0.1248], ["W", 0.8325, 0.5124, 0.0627], ["S", 0.4978, 0.1783, 0.0003], ["S", 0.499, 0.1787, 0.1252], ["W", 0.9989, 0.8455, 0.0633], ["S", 0.666, 0.5134, 0.0007], ["S", 0.666, 0.5121, 0.126], ["W", 0.9995, 0.3454, 0.0613], ["S", 0.6656, 0.0139, 0.0008], ["S", 0.6669, 0.0143, 0.124], ["O", 0.6016, 0.8938, 0.7966], ["In", 0.714, 0.9378, 0.2736], ["O", 0.5775, 0.9979, 0.6921], ["O", 0.7134, 0.6225, 0.364], ["O", 0.6593, 0.5169, 0.5573], ["O", 0.05, 0.6808, 0.6457], ["O", 0.7275, 0.9079, 0.9012], ["In", 0.8863, 0.3839, 0.4933], ["In", 0.3907, 0.9197, 0.5021], ["In", 0.5282, 0.6, 0.8295], ["O", 0.66, 0.4516, 0.7503], ["In", 0.3465, 0.5591, 0.4867], ["In", 0.3056, 0.7269, 0.8533], ["O", 0.2089, 0.4698, 0.2742], ["O", 0.4797, 0.3976, 0.8492], ["In", 0.7865, 0.1395, 0.3827], ["O", 0.392, 0.0553, 0.3611], ["O", 0.6719, 0.7872, 0.5708], ["O", 0.4444, 0.138, 0.4968], ["In", 0.2791, 0.2567, 0.8189], ["In", 0.8905, 0.8903, 0.406], ["O", 0.0202, 0.5576, 0.4503], ["O", 0.0804, 0.5592, 0.2142], ["O", 0.9651, 0.6894, 0.7545], ["In", 0.7268, 0.2849, 0.2822], ["In", 0.4406, 0.9716, 0.2909], ["In", 0.5599, 0.8264, 0.4124], ["In", 0.042, 0.0868, 0.7146], ["O", 0.0551, 0.4568, 0.7528], ["O", 0.2903, 0.6697, 0.6785], ["O", 0.5047, 0.2266, 0.6172], ["O", 0.216, 0.8863, 0.2797], ["In", 0.9613, 0.3401, 0.8244], ["O", 0.7038, 0.3887, 0.4636], ["O", 0.9328, 0.817, 0.8985], ["O", 0.6052, 0.0377, 0.4406], ["O", 0.83, 0.5028, 0.2929], ["In", 0.1155, 0.9088, 0.6078], ["O", 0.5136, 0.1888, 0.2629], ["Er", 0.8576, 0.5426, 0.3878], ["O", 0.4032, 0.2782, 0.408], ["In", 0.6109, 0.3129, 0.8177], ["In", 0.7345, 0.7055, 0.5076], ["O", 0.9413, 0.7652, 0.5579], ["O", 0.7916, 0.3922, 0.6596], ["Er", 0.7834, 0.7272, 0.7311], ["In", 0.745, 0.0659, 0.75], ["In", 0.5005, 0.4908, 0.3884], ["O", 0.884, 0.7201, 0.4505], ["In", 0.2484, 0.588, 0.3408], ["O", 0.2189, 0.8028, 0.5562], ["O", 0.1946, 0.1125, 0.5695], ["O", 0.6682, 0.0796, 0.3092], ["O", 0.881, 0.9503, 0.764], ["O", 0.8545, 0.1254, 0.8379], ["In", 0.7905, 0.9351, 0.6303], ["In", 0.1652, 0.7614, 0.7145], ["O", 0.21, 0.9086, 0.4547], ["O", 0.2314, 0.3357, 0.5005], ["In", 0.0997, 0.2813, 0.424], ["O", 0.7522, 0.2516, 0.7725], ["O", 0.418, 0.5901, 0.7588], ["O", 0.8951, 0.2934, 0.2384], ["In", 0.3814, 0.2233, 0.3143], ["O", 0.1892, 0.1644, 0.2833], ["O", 0.7119, 0.5961, 0.658], ["In", 0.6336, 0.0161, 0.8669], ["O", 0.7459, 0.6996, 0.8198], ["O", 0.4239, 0.7914, 0.3435], ["O", 0.5141, 0.8941, 0.2302], ["In", 0.4681, 0.025, 0.6325], ["O", 0.6368, 0.7821, 0.683], ["O", 0.3835, 0.6098, 0.8793], ["In", 0.5957, 0.3077, 0.5412], ["O", 0.1563, 0.353, 0.8511], ["O", 0.9909, 0.264, 0.354], ["In", 0.4721, 0.7948, 0.7288], ["O", 0.9139, 0.7564, 0.241], ["O", 0.3442, 0.5675, 0.5706], ["In", 0.9021, 0.9567, 0.8475], ["O", 0.4038, 0.1581, 0.7948], ["O", 0.0947, 0.651, 0.3482], ["O", 0.139, 0.7631, 0.8642], ["In", 0.8541, 0.577, 0.6067], ["O", 0.2076, 0.2661, 0.7404], ["In", 0.5495, 0.2018, 0.4194], ["O", 0.3765, 0.7508, 0.4603], ["O", 0.9208, 0.0445, 0.2528], ["O", 0.1306, 0.0468, 0.8375], ["In", 0.2337, 0.4612, 0.7129], ["O", 0.5462, 0.6217, 0.4546], ["In", 0.1947, 0.8695, 0.3708], ["O", 0.4053, 0.4211, 0.6493], ["In", 0.0576, 0.259, 0.276], ["O", 0.858, 0.4618, 0.8354], ["O", 0.9646, 0.9151, 0.663], ["O", 0.2823, 0.4775, 0.4031], ["Er", 0.8928, 0.2815, 0.6204], ["O", 0.4857, 0.4385, 0.3072], ["O", 0.0066, 0.8586, 0.3484], ["O", 0.4211, 0.9355, 0.8809], ["O", 0.649, 0.2138, 0.8852], ["Er", 0.6986, 0.5975, 0.2783], ["O", 0.7314, 0.3029, 0.3695], ["In", 0.1891, 0.6192, 0.6021], ["In", 0.7296, 0.0438, 0.5154], ["O", 0.9842, 0.4922, 0.5661], ["In", 0.0539, 0.7285, 0.4963], ["O", 0.7477, 0.8916, 0.4673], ["O", 0.884, 0.1287, 0.6852], ["O", 0.6241, 0.7335, 0.2451], ["O", 0.124, 0.3846, 0.6361], ["O", 0.8989, 0.2171, 0.4594], ["In", 0.0477, 0.9547, 0.2709], ["In", 0.0377, 0.6726, 0.2661], ["O", 0.0702, 0.0803, 0.4289], ["In", 0.2793, 0.9698, 0.8319], ["O", 0.8747, 0.0969, 0.5767], ["In", 0.5713, 0.3773, 0.6756], ["O", 0.5328, 0.9622, 0.564], ["O", 0.7456, 0.9231, 0.3608], ["Er", 0.2434, 0.1325, 0.4811], ["O", 0.745, 0.2417, 0.55], ["In", 0.9276, 0.6708, 0.8421], ["In", 0.8643, 0.4604, 0.7379], ["In", 0.544, 0.6209, 0.6185], ["O", 0.3086, 0.82, 0.7762], ["In", 0.2429, 0.3227, 0.5883], ["O", 0.2688, 0.9503, 0.6667], ["H", 0.9525, 0.3917, 0.225], ["H", 0.53, 0.9485, 0.198], ["H", 0.5313, 0.7146, 0.2351], ["H", 0.1449, 0.533, 0.2335], ["H", 0.6731, 0.8168, 0.9175], ["H", 0.0275, 0.8633, 0.9126], ["H", 0.5801, 0.1932, 0.913], ["H", 0.2304, 0.4437, 0.866]]}, "structure_after_r2scan": {"lattice_angstrom": [[10.97, 0.0, 0.0], [-5.485, 9.5, 0.0], [0.0, 0.0, 24.997]], "sites_fractional": [["W", 0.202, 0.7317, 0.0627], ["S", 0.8685, 0.4001, 0.9996], ["S", 0.8686, 0.3998, 0.1249], ["W", 0.3678, 0.0659, 0.0631], ["S", 0.0357, 0.733, 0.0007], ["S", 0.0361, 0.7315, 0.1259], ["W", 0.202, 0.233, 0.0627], ["S", 0.8707, 0.9014, 0.0016], ["S", 0.868, 0.8992, 0.1267], ["W", 0.3688, 0.5653, 0.0609], ["S", 0.0347, 0.2319, 0.0001], ["S", 0.0366, 0.2346, 0.1259], ["W", 0.5349, 0.8998, 0.0625], ["S", 0.2014, 0.5662, 0.9986], ["S", 0.2052, 0.5655, 0.1241], ["W", 0.535, 0.3999, 0.0624], ["S", 0.2008, 0.065, 0.0003], ["S", 0.2021, 0.0669, 0.1263], ["W", 0.7028, 0.7336, 0.063], ["S", 0.368, 0.3977, 0.9989], ["S", 0.3689, 0.4007, 0.125], ["W", 0.8692, 0.0665, 0.0636], ["S", 0.5363, 0.7337, 0.9998], ["S", 0.5336, 0.7314, 0.1244], ["W", 0.7018, 0.2337, 0.0626], ["S", 0.3677, 0.8994, 0.0003], ["S", 0.3672, 0.899, 0.1253], ["W", 0.8686, 0.5663, 0.0628], ["S", 0.5338, 0.2322, 0.0003], ["S", 0.5353, 0.2338, 0.1255], ["W", 0.0351, 0.8991, 0.0639], ["S", 0.7025, 0.5672, 0.9998], ["S", 0.7014, 0.5659, 0.1258], ["W", 0.0358, 0.4002, 0.0624], ["S", 0.7027, 0.0671, 0.0004], ["S", 0.7017, 0.0672, 0.1256], ["O", 0.5931, 0.8835, 0.7959], ["In", 0.7053, 0.9246, 0.2738], ["O", 0.573, 0.9804, 0.6889], ["O", 0.7062, 0.6093, 0.3662], ["O", 0.6474, 0.5011, 0.5575], ["O", 0.0405, 0.6651, 0.645], ["O", 0.7207, 0.9004, 0.9016], ["In", 0.8761, 0.368, 0.4931], ["In", 0.3815, 0.9051, 0.5012], ["In", 0.5207, 0.5875, 0.829], ["O", 0.6518, 0.4406, 0.7502], ["In", 0.3355, 0.5424, 0.4868], ["In", 0.2998, 0.7154, 0.8516], ["O", 0.1976, 0.4576, 0.2754], ["O", 0.4709, 0.3846, 0.8486], ["In", 0.7754, 0.1245, 0.383], ["O", 0.3834, 0.0428, 0.3607], ["O", 0.6639, 0.7721, 0.5715], ["O", 0.4336, 0.123, 0.4974], ["In", 0.2699, 0.2437, 0.8179], ["In", 0.8795, 0.874, 0.4064], ["O", 0.0106, 0.5411, 0.4498], ["O", 0.0684, 0.5481, 0.214], ["O", 0.9562, 0.6772, 0.7531], ["In", 0.715, 0.271, 0.2829], ["In", 0.4303, 0.9546, 0.2906], ["In", 0.5495, 0.8106, 0.4124], ["In", 0.0325, 0.0707, 0.7144], ["O", 0.0465, 0.4437, 0.752], ["O", 0.2822, 0.6553, 0.6776], ["O", 0.4958, 0.2111, 0.6176], ["O", 0.2057, 0.8724, 0.2796], ["In", 0.9552, 0.3294, 0.8242], ["O", 0.6945, 0.3753, 0.4637], ["O", 0.9218, 0.8032, 0.8976], ["O", 0.5934, 0.0216, 0.4411], ["O", 0.8187, 0.4889, 0.2953], ["In", 0.1038, 0.8921, 0.6075], ["O", 0.5025, 0.1699, 0.2612], ["Er", 0.8464, 0.5262, 0.3887], ["O", 0.3893, 0.2616, 0.411], ["In", 0.6017, 0.301, 0.8171], ["In", 0.7251, 0.6903, 0.5078], ["O", 0.9308, 0.7475, 0.5573], ["O", 0.7834, 0.3753, 0.659], ["Er", 0.7774, 0.7138, 0.73], ["In", 0.7377, 0.0551, 0.7492], ["In", 0.4902, 0.4729, 0.3897], ["O", 0.8746, 0.7032, 0.4502], ["In", 0.2336, 0.5729, 0.3427], ["O", 0.2102, 0.7876, 0.5558], ["O", 0.184, 0.0958, 0.5689], ["O", 0.6576, 0.0655, 0.3099], ["O", 0.8685, 0.9341, 0.7623], ["O", 0.8476, 0.1144, 0.836], ["In", 0.7772, 0.9213, 0.6316], ["In", 0.1559, 0.7452, 0.7137], ["O", 0.2013, 0.8965, 0.4549], ["O", 0.222, 0.3185, 0.5012], ["In", 0.0898, 0.2634, 0.4242], ["O", 0.7397, 0.2382, 0.7714], ["O", 0.4033, 0.5755, 0.7601], ["O", 0.8833, 0.2809, 0.239], ["In", 0.3713, 0.206, 0.3122], ["O", 0.1789, 0.1527, 0.2836], ["O", 0.7039, 0.5795, 0.6582], ["In", 0.6262, 0.0062, 0.8661], ["O", 0.7375, 0.6879, 0.8178], ["O", 0.4101, 0.7765, 0.3443], ["O", 0.5105, 0.8825, 0.2296], ["In", 0.4577, 0.0084, 0.6316], ["O", 0.627, 0.7625, 0.6839], ["O", 0.3812, 0.6029, 0.88], ["In", 0.5858, 0.2918, 0.5414], ["O", 0.1503, 0.343, 0.8503], ["O", 0.9806, 0.246, 0.3543], ["In", 0.4645, 0.7802, 0.7283], ["O", 0.9011, 0.743, 0.243], ["O", 0.3358, 0.5524, 0.5705], ["In", 0.8901, 0.9417, 0.8458], ["O", 0.3951, 0.1465, 0.7933], ["O", 0.0801, 0.6368, 0.3497], ["O", 0.1314, 0.7503, 0.8618], ["In", 0.8445, 0.5598, 0.6064], ["O", 0.1956, 0.252, 0.74], ["In", 0.5378, 0.1872, 0.4196], ["O", 0.3661, 0.7342, 0.4603], ["O", 0.9111, 0.0329, 0.2523], ["O", 0.119, 0.032, 0.8341], ["In", 0.2237, 0.4469, 0.7122], ["O", 0.5355, 0.6057, 0.4552], ["In", 0.1848, 0.8568, 0.3709], ["O", 0.3943, 0.4046, 0.6494], ["In", 0.047, 0.2468, 0.2757], ["O", 0.8524, 0.4506, 0.834], ["O", 0.9528, 0.8978, 0.6629], ["O", 0.2711, 0.4611, 0.4035], ["Er", 0.8848, 0.2672, 0.62], ["O", 0.4827, 0.4205, 0.3089], ["O", 0.9992, 0.8501, 0.3486], ["O", 0.4132, 0.925, 0.8783], ["O", 0.6434, 0.2046, 0.884], ["Er", 0.6909, 0.586, 0.2819], ["O", 0.7212, 0.2893, 0.3705], ["In", 0.1801, 0.6036, 0.6015], ["In", 0.7203, 0.0288, 0.5156], ["O", 0.9763, 0.4752, 0.5659], ["In", 0.0452, 0.7138, 0.4955], ["O", 0.7372, 0.8756, 0.4678], ["O", 0.8779, 0.118, 0.6846], ["O", 0.6103, 0.7148, 0.2506], ["O", 0.1131, 0.3694, 0.6353], ["O", 0.8883, 0.2008, 0.4596], ["In", 0.0373, 0.9427, 0.2712], ["In", 0.0249, 0.6582, 0.2672], ["O", 0.0595, 0.0628, 0.4308], ["In", 0.2702, 0.9569, 0.8295], ["O", 0.8646, 0.0825, 0.5773], ["In", 0.5615, 0.3614, 0.6761], ["O", 0.5235, 0.9468, 0.5631], ["O", 0.7344, 0.9073, 0.3611], ["Er", 0.2337, 0.1173, 0.4815], ["O", 0.7361, 0.2273, 0.5505], ["In", 0.9195, 0.659, 0.8407], ["In", 0.8551, 0.4466, 0.7373], ["In", 0.5357, 0.6039, 0.6184], ["O", 0.302, 0.8081, 0.7743], ["In", 0.2321, 0.3059, 0.5885], ["O", 0.2589, 0.935, 0.666], ["H", 0.9398, 0.3792, 0.2256], ["H", 0.527, 0.9402, 0.1983], ["H", 0.5197, 0.6966, 0.2379], ["H", 0.1341, 0.5232, 0.2326], ["H", 0.6619, 0.8066, 0.9155], ["H", 0.0176, 0.8499, 0.9109], ["H", 0.5776, 0.188, 0.9128], ["H", 0.2239, 0.432, 0.8663]]}, "definitions": "The barrier for holes is the channel's valence edge less the insulator's, and that for electrons is the insulator's conduction edge less the channel's. By our own rule, the glass's valence edge passes over one filled level for every 20 anions, which in oxides usually puts it 0.2 to 0.7 eV under the highest, and with nitrogen can put it further. Its conduction edge passes over up to as many empty levels that are spread over fewer than ten atoms.", "run_times": ["r²SCAN and HSE06 on the channel in our DFT code, 2 runs (3 to 12 atoms): 22 to 28 s each on 16 vCPUs (AMD EPYC, Intel Xeon).", "melt, quench and vibrations of the glass with PET-MAD, 6 runs (115 atoms): 1,859 to 2,438 s each on 4 vCPUs (AMD EPYC).", "r²SCAN relaxation of the glass in our DFT code, 6 runs (115 atoms): 182 to 419 s each on 16 vCPUs (AMD EPYC).", "levels of the glass in our DFT code, once with HSE06 and twice with dielectric-dependent PBE0, 6 runs (115 atoms): 327 to 996 s each on 16 vCPUs (AMD EPYC, Intel Xeon).", "melt and quench of the film with PET-MAD, 16 runs (137 atoms): 881 to 2,602 s each on 4 vCPUs (AMD EPYC, Intel Xeon).", "relaxation of the sheet on the film with PET-MAD and D3, 16 runs (173 atoms): 223 to 581 s each on 4 vCPUs (AMD EPYC, Intel Xeon).", "r²SCAN+rVV10 relaxation of the stack in our DFT code, 16 runs (173 atoms): 62 to 186 s each on 16 vCPUs (AMD EPYC, Intel Xeon)."]}